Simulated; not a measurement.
{"formula": "Ni3(P2O7)2", "space_group": "P1", "property": "band gap", "method": {"name": "HSE06, without phonons or spin–orbit coupling", "program": "dft", "known_error": "In our tests on 44 magnetic insulators of 3d metals, HSE06 missed the measured gap, mostly an edge of absorption, by 0.7 eV on average, and was usually too wide."}, "notes": ["Whether the gap is direct is judged in the zone of the magnetic cell, which is twice as large as the crystal's primitive cell and folds its bands.", "HSE06 can hold up moments and open a false gap in a compound that is really a metal, as many with one d electron or a mixed valence are.", "The remaining notes are on the crystal's structure and ground state.", "r²SCAN+U can choose the wrong magnetic order, or give one to a crystal that really has none."], "structure": {"cell": {"a": 6.26, "b": 8.328, "c": 9.761, "alpha": 108.77, "beta": 92.19, "gamma": 91.98}, "sites": [["Ni", "1a", 0, 0, 0], ["Ni", "1a", 0.0432, 0.9756, 0.424], ["Ni", "1a", 0.3591, 0.3753, 0.5539], ["Ni", "1a", 0.657, 0.784, 0.6916], ["Ni", "1a", 0.7044, 0.7516, 0.1156], ["Ni", "1a", 0.8491, 0.3741, 0.0567], ["P", "1a", 0.0728, 0.32, 0.336], ["P", "1a", 0.168, 0.7005, 0.7589], ["P", "1a", 0.1909, 0.6715, 0.058], ["P", "1a", 0.512, 0.0739, 0.0563], ["P", "1a", 0.5276, 0.0531, 0.361], ["P", "1a", 0.6358, 0.4318, 0.7758], ["P", "1a", 0.8278, 0.6258, 0.3754], ["P", "1a", 0.8751, 0.1298, 0.7383], ["O", "1a", 0.008, 0.2303, 0.1775], ["O", "1a", 0.0217, 0.8069, 0.099], ["O", "1a", 0.0317, 0.7399, 0.4034], ["O", "1a", 0.0465, 0.0543, 0.6366], ["O", "1a", 0.0754, 0.21, 0.4352], ["O", "1a", 0.1133, 0.5004, 0.0648], ["O", "1a", 0.146, 0.5362, 0.6328], ["O", "1a", 0.2448, 0.648, 0.8928], ["O", "1a", 0.2924, 0.4152, 0.3737], ["O", "1a", 0.306, 0.0075, 0.966], ["O", "1a", 0.3465, 0.8023, 0.7151], ["O", "1a", 0.3502, 0.9545, 0.4021], ["O", "1a", 0.4007, 0.7284, 0.1401], ["O", "1a", 0.4195, 0.3311, 0.7315], ["O", "1a", 0.448, 0.0901, 0.2158], ["O", "1a", 0.5765, 0.2292, 0.4697], ["O", "1a", 0.5861, 0.2454, 0.0495], ["O", "1a", 0.6313, 0.5468, 0.6824], ["O", "1a", 0.657, 0.6976, 0.4772], ["O", "1a", 0.6696, 0.0217, 0.7087], ["O", "1a", 0.6849, 0.9409, 0.0153], ["O", "1a", 0.6926, 0.5165, 0.9364], ["O", "1a", 0.7327, 0.9551, 0.3234], ["O", "1a", 0.7507, 0.5741, 0.214], ["O", "1a", 0.8265, 0.3089, 0.721], ["O", "1a", 0.8903, 0.4499, 0.3927], ["O", "1a", 0.9542, 0.1768, 0.8992], ["O", "1a", 0.9659, 0.7969, 0.7952]], "relaxed_in": "r²SCAN+U (U = 2.4 eV on Ni)", "starting_structure": "a calculated one from the Alexandria database"}, "values": {"band_gap_eV": 0.74, "gap_type": "indirect", "least_direct_gap_eV": 0.84, "sizes_of_the_largest_moments_within_atomic_spheres_μB": {"Ni": 1.8, "O": 0.46}}, "ground_state": {"method": "r²SCAN+U", "program": "dft", "energy_above_hull_meV_per_atom": 125, "band_gap_eV": 0.16, "magnetic_order": "antiferromagnetic"}, "notes_on_the_results": {"notes": ["The remaining notes are on the crystal's structure and ground state.", "The crystal's relaxation began in space group P-1 with 42 atoms in the primitive cell, and didn't keep that symmetry."]}, "run_times": {"this_property": ["HSE06 single point with band energies, 3 runs (84 atoms, 6 k-points, spin-polarised): from 6.3 min to 7.6 min (both of those: bands at 3 k-points) on 32 vCPUs (Intel Xeon), summing to 20 min.", "PBEsol+U single point, 2 runs (84 atoms, 4 k-points, spin-polarised): 15 to 50 s each on 16 vCPUs.", "PBEsol+U search for the lowest filling of the orbitals (84 atoms, 4 k-points, spin-polarised, light settings): 4.0 min on 16 vCPUs (Intel Xeon).", "Together these used 12 vCPU-hours."]}}